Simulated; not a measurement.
{"formula": "Ba2InNbO6", "space_group": "Fm-3m", "property": "point defect", "of": {"defect": "Sn on In's site"}, "method": {"name": "HSE06 supercell at one k-point, with the atoms held where r²SCAN left them after a search in PBEsol, and corrected for its size", "program": "VASP 6.6.1, with our DFT code for the band gap and the permittivities, and pydefect 0.10.1 for the correction", "known_error": "Twenty donors' levels were 0.13 eV from measured ones on average, but the eight deeper than 0.1 eV were 0.3 off and the worst 1.2."}, "notes": ["Charges from +1 to −1 were calculated, in a supercell of 60 atoms whose images lie 10.2 Å apart. There, at one mean-value k-point, away from Γ, VASP relaxed ten defect structures with PBEsol, and then, with r²SCAN, the best at each charge that the defect held. A relaxation stops, often at its first step in the second functional, once it is predicted to gain under 4 meV more in the first or 8 meV in the second, and that gain is counted. One that runs out of steps may have up to 50 meV left. The size correction (after Kumagai and Oba) uses a static permittivity of 29.", "Only the nearest neighbours are listed, so longer bonds may be left out.", "In such a compound of Nb, HSE06's gap may be too wide as well as too narrow, and the levels' depths err with it.", "The remaining notes are on the crystal's structure and ground state.", "In a wide-gap oxide of Ti, V, Nb, Ta, Mo or W, the gap in r²SCAN is typically 0 to 15% below the measured edge of absorption, by our tests."], "caution": "Some of these results are doubtful; see the notes after them.", "values": {"host_band_gap_eV": 5.12, "stable_charges": null, "transition_levels": [{"charges": "+1/0", "above_valence_band_eV": null, "below_conduction_band_eV": null}, {"charges": "0/-1", "above_valence_band_eV": null, "below_conduction_band_eV": null}]}, "structure": {"cell": {"a": 8.307}, "sites": [["Ba", "8c", 0.25, 0.25, 0.25], ["In", "4a", 0, 0, 0], ["Nb", "4b", 0.5, 0.5, 0.5], ["O", "24e", 0.2603, 0, 0]], "relaxed_in": "r²SCAN", "starting_structure": "a calculated one from the Materials Project"}, "ground_state": {"method": "r²SCAN", "program": "our DFT code", "energy_above_hull_meV_per_atom": 0, "magnetic_order": "none"}, "notes_on_the_results": {"notes": ["VASP then ran HSE06 on three of the defect's structures and on the perfect cell, with the atoms held. Those are the states that were stable in r²SCAN or might become so, and the hybrid hasn't tested any other charge. The valence-band top is the perfect cell's highest level, moved by r²SCAN's step from its k-point to the true top, and the gap of 5.1 eV is HSE06's by our DFT code.", "The study in r²SCAN has these doubts. An electron traps itself beside it by 0.69 eV, and in the perfect crystal by 0.55 eV, so the defect hardly binds it, and the energy and levels at a charge of 0 aren't counted. The hybrid ran only on its structures, so a level beside a charge of 0 isn't settled here either.", "As the Fermi level rises through the gap, the defect's charge seems to go from +1 to 0, then −1. (+1/0) isn't settled, and came out 4.48 eV above the valence-band top and 0.64 eV below the conduction-band bottom. (0/−1) isn't settled, and came out 4.54 eV above the valence-band top and 0.58 eV below the conduction-band bottom.", "Counting from the valence-band top, the study from r²SCAN's energies, in the same gap, has (+1/0) at 4.43 eV; (0/−1) unsettled at 4.79 eV. That study's energy at a charge of 0 isn't plain r²SCAN's, whose self-interaction tends to spread a carrier. The trapped electron's energy is taken from its orbital, as calculated in the same structure without that carrier. Not all of that study's levels are settled.", "At a charge of +1, it has 6 O at 2.08 Å, where In had 6 O at 2.16 Å. At a charge of 0, with one unpaired electron and 85% of the atoms' spin on one Nb, it has 6 O at 2.02 to 2.09 Å, where In had 6 O at 2.16 Å. At a charge of −1, it has 6 O at 2.21 to 2.37 Å, where In had 6 O at 2.16 Å.", "With self-interaction taken out, the study in r²SCAN traps an electron 0.69 eV from the conduction-band bottom, at a charge of 0. Methods can differ by half an eV or more on such a carrier, even on one structure."]}, "run_times": {"this_property": ["Our DFT code, r²SCAN single point (10 atoms, 4×4×4 k-mesh): 7 s on 4 vCPUs (AMD EPYC).", "Our DFT code, HSE06 single point (10 atoms, 4×4×4 k-mesh): 28 s on 16 vCPUs (AMD EPYC).", "Our DFT code, r²SCAN single point with band energies (10 atoms, 5×5×5 k-mesh, bands at 4 k-points): 13 s on 4 vCPUs (AMD EPYC).", "Our DFT code, r²SCAN DFPT Γ-point phonons, permittivity and Born charges with their ground state (10 atoms, 4×4×4 k-mesh, further k-points of its own for the field's response): 39 s on 4 vCPUs (AMD EPYC).", "pydefect, finite-size charge corrections, 16 runs: 2 to 3 s each on 4 vCPUs (AMD EPYC), summing to 34 s.", "Its runs, timed or not, include those on the perfect crystal, and the semilocal search for the defect's structures."]}}